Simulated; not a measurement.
{"formula": "CaMg9Pd3", "space_group": "C2/m", "property": "plasma frequency and Fermi velocity", "method": {"name": "r²SCAN", "program": "The DFT code and BoltzTraP2 26.3.1", "known_error": "In our tests on 28 metals, its plasma frequencies missed the measured ones by 13% in the median and were mostly too high, most of all in the magnets Fe and FeSn, at 1.7 and 2.6 times the measured."}, "notes": ["BoltzTraP2 interpolated the bands from 4770 irreducible k-points. The sums over the Fermi surface are at 300 K, without spin–orbit coupling. The plasma frequency is Drude's, unscreened. All electrons are taken to have one mean free path λ, which isn't calculated. Correlations that make electrons heavier are left out."], "values": {"plasma_frequency_eV": 4.87, "rms_fermi_velocity_1e5_m_per_s": 6.76, "resistivity_times_mean_free_path_1e-16_ohm_m2": 15.2, "lowest_plasma_frequency_eV": 4.16, "highest_plasma_frequency_eV": 5.52, "resistivity_times_mean_free_path_along_best_axis_1e-16_ohm_m2": 12.6, "resistivity_times_mean_free_path_along_worst_axis_1e-16_ohm_m2": 19.5}, "structure": {"cell": {"a": 5.642, "b": 13.855, "c": 7.3, "beta": 112.48}, "sites": [["Ca", "2a", 0, 0, 0], ["Mg", "2c", 0, 0, 0.5], ["Mg", "8j", 0.0939, 0.3866, 0.2143], ["Mg", "8j", 0.1688, 0.1765, 0.327], ["Pd", "2d", 0, 0.5, 0.5], ["Pd", "4e", 0.25, 0.25, 0]], "relaxed_in": "r²SCAN", "starting_structure": "a calculated one from the Alexandria database"}, "ground_state": {"method": "r²SCAN", "program": "dft", "energy_above_hull_meV_per_atom": 38, "magnetic_order": "none"}, "notes_on_the_results": {"notes": ["The plasma frequency is 5.52 eV normal to the ab plane, 4.83 along b and 4.16 along a, with a root mean square of 4.87. On their own k-mesh, these sums have 0.40 states per eV and atom at the Fermi level.", "The resistivity times λ is 12.6 × 10⁻¹⁶ Ω m² normal to the ab plane, 15.1 along b and 19.5 along a, with a harmonic mean of 15.2."]}, "run_times": {"this_property": ["r²SCAN single point with band energies, 13 runs (13 atoms, 192 k-points): from 14 s (bands at 246 k-points) to 39 s (bands at 1,193 k-points) on 16 vCPUs (AMD EPYC), summing to 5.6 min.", "BoltzTraP2, band interpolation and Boltzmann transport, 4 runs (13 atoms, 9 bands): from 9 s (114 irreducible k-points) to 28 s (1,656 irreducible k-points) on 4 vCPUs (AMD EPYC), summing to 59 s.", "BoltzTraP2, band interpolation and Boltzmann transport (13 atoms, 9 bands, 4,770 irreducible k-points): 72 s on 32 vCPUs (AMD EPYC).", "Together these used 2.2 vCPU-hours."]}}